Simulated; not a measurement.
{"formula": "BaNd2Sc2O7", "space_group": "P4_2/mnm", "property": "Bader charges", "method": {"name": "r²SCAN, with Bader's analysis of the density", "program": "our DFT code", "known_error": "In our tests on ten compounds of lanthanides with 4f in the core, our DFT code's charge on the lanthanide was 0.03 to 0.08 e higher than VASP's, and no other element's differed by more."}, "notes": ["A Bader charge is not an oxidation state: in a salt it's usually smaller, and in an alloy it also counts how the atoms share the space.", "Our own script averages the atoms' charges, and gives any maximum of the density on a bond between two like atoms of a non-metal or metalloid to those atoms.", "The remaining notes are on the crystal's structure and ground state.", "Nd is calculated as trivalent, with its 4f electrons held in the core, so their moment and levels are left out. Its PAW file is pslibrary's, regenerated with an added f projector that was set by agreement with VASP.", "The gap in r²SCAN is usually too narrow, but the 4f levels that are left out, above all Pr's and Tb's, can really lie inside a wide gap, and make the real one narrower still."], "values": {"mean_charges_e": {"Ba": 1.54, "Nd": 2.16, "Sc": 2.06, "O": -1.43}, "mean_basin_volumes_Å3": {"Ba": 22.7, "Nd": 16.9, "Sc": 8.1, "O": 14.1}}, "structure": {"cell": {"a": 5.803, "c": 20.348}, "sites": [["Ba", "4f", 0.2401, 0.2401, 0], ["Nd", "8j", 0.2256, 0.2256, 0.184], ["Sc", "8j", 0.2428, 0.2428, 0.3986], ["O", "4e", 0, 0, 0.0941], ["O", "4e", 0, 0, 0.3715], ["O", "4g", 0.2842, 0.7158, 0], ["O", "8h", 0, 0.5, 0.1131], ["O", "8j", 0.3123, 0.3123, 0.2908]], "relaxed_in": "r²SCAN", "starting_structure": "a calculated one from the Materials Project"}, "ground_state": {"method": "r²SCAN", "program": "our DFT code", "energy_above_hull_meV_per_atom": 0, "magnetic_order_without_4f_moments": "none"}, "run_times": {"this_property": ["Our DFT code, r²SCAN single point with Bader charges (48 atoms, 64 k-points): 62 s on 16 vCPUs (Intel Xeon)."]}}